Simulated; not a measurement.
{"formula": "YInO3", "space_group": "P6_3cm", "property": "Seebeck coefficient against doping and temperature", "of": {"carriers": "electrons"}, "method": {"name": "Boltzmann equation at a constant relaxation time, on r²SCAN's bands with spin–orbit coupling", "program": "The DFT code and BoltzTraP2 26.3.1", "known_error": "In our only tests with gaps over 1 eV in r²SCAN, on three oxides and TiCoSb, whose gaps reach 2.2 eV, it fell short of all 14 measured coefficients, typically by a third. Our checks add no k-points between the lines that a note describes, so a value can occasionally be off by several times what they show, above all where many bands cross near an edge, as in a supercell."}, "notes": ["Each mass is that of one parabolic band with as many electrons and the same conductivity or Seebeck coefficient.", "The values without an axis are for grains of all orientations side by side.", "While one sign of carrier conducts, the coefficient depends on how the relaxation time changes with energy, and not on its length. The second set of values has scattering in proportion to the density of states, which in doped crystals missed measurements by more, nearly always falling short, and sometimes had the wrong sign.", "The highest power factor is sought among the dopings of 10¹⁷ to 10²¹ per cm³ that give the coefficient the carriers' own sign, and leave the Fermi level within 0.5 eV of the gap.", "Doping only moves the Fermi level in the static crystal's bands, which is crude at 10²¹ per cm³. Phonon drag and polarons are left out, and whether the crystal can be so doped or so heated isn't calculated.", "The remaining notes are on the crystal's structure and ground state.", "The gap in r²SCAN is typically 20 to 30% too narrow, by our tests."], "caution": "Some of these results are doubtful; see the notes after them.", "values": {"net_doping_per_cm3": [1e+18, 1e+19, 1e+20, 1e+21], "seebeck_coefficient_microvolt_per_K": {"300 K": [-375, -188, -57, null], "600 K": [-468, -273, -107, null], "900 K": [-522, -326, -148, null]}, "seebeck_coefficient_with_scattering_by_density_of_states_microvolt_per_K": {"300 K": [-328, -146, -33, null], "600 K": [-417, -224, -69, null], "900 K": [-469, -273, -101, null]}, "seebeck_coefficient_by_axis_microvolt_per_K": {"a": {"300 K": [-376, -188, -58, null], "600 K": [-468, -274, -108, null], "900 K": [-523, -327, -148, null]}, "c": {"300 K": [-374, -187, -55, null], "600 K": [-467, -272, -106, null], "900 K": [-521, -325, -146, null]}}, "conductivity_over_relaxation_time_1e18_per_ohm_m_s": {"300 K": [0.068, 0.67, 6.2, null], "600 K": [0.065, 0.65, 6.1, null], "900 K": [0.062, 0.62, 5.9, null]}, "conductivity_over_relaxation_time_by_axis_1e18_per_ohm_m_s": {"a": {"300 K": [0.07, 0.69, 6.4, null], "600 K": [0.066, 0.66, 6.2, null], "900 K": [0.064, 0.63, 6.0, null]}, "c": {"300 K": [0.066, 0.65, 6.0, null], "600 K": [0.062, 0.62, 5.8, null], "900 K": [0.059, 0.59, 5.6, null]}}, "fermi_level_above_the_conduction_band_bottom_eV": {"300 K": [-0.05, 0.02, 0.18, null], "600 K": [-0.15, -0.02, 0.17, null], "900 K": [-0.28, -0.09, 0.15, null]}, "conductivity_mass_in_electron_masses": {"300 K": [0.41, 0.42, 0.45, null], "600 K": [0.43, 0.44, 0.46, null], "900 K": [0.45, 0.46, 0.48, null]}, "seebeck_mass_in_electron_masses": {"300 K": [0.4, 0.4, 0.41, null], "600 K": [0.41, 0.41, 0.42, null], "900 K": [0.42, 0.42, 0.43, null]}, "highest_power_factor_over_relaxation_time_1e10_W_per_m_K2_s": {"300 K": 2.6, "600 K": 7.2, "900 K": 13}, "doping_at_that_power_factor_per_cm3": {"300 K": 2e+19, "600 K": 7e+19, "900 K": 1e+20}, "seebeck_coefficient_at_that_power_factor_microvolt_per_K": {"300 K": -130, "600 K": -133, "900 K": -135}, "gap_of_these_bands_eV": 2.63}, "structure": {"cell": {"a": 6.288, "c": 12.27}, "sites": [["Y", "2a", 0, 0, 0], ["Y", "4b", "1/3", "2/3", 0.0356], ["In", "6c", 0.3334, 0, 0.2702], ["O", "2a", 0, 0, 0.3022], ["O", "4b", "1/3", "2/3", 0.2422], ["O", "6c", 0.3059, 0, 0.0991], ["O", "6c", 0.3622, 0, 0.4397]], "relaxed_in": "r²SCAN", "starting_structure": "a measured one from the Crystallography Open Database"}, "ground_state": {"method": "r²SCAN", "program": "dft", "energy_above_hull_meV_per_atom": 4, "magnetic_order": "none"}, "notes_on_the_results": {"notes": ["The bands have a gap of 2.63 eV, against a gap of 2.64 eV without spin–orbit coupling.", "The sums count the calculated bands' states within 1.2 eV of the band edges, with BoltzTraP2's limit on the Fermi function's argument (fd._FD_XMAX) set to 60. For the second set, our script finds the mean squared velocity at each energy in bins of 0.005 meV, on up to eight randomly shifted k-meshes.", "BoltzTraP2 interpolated the bands from 140 k-points that symmetry leaves distinct, and misses further points near the edges by about 3 meV. The crystal's lattice planes lie up to 12.3 Å apart, so each k-point near a band edge was put on a line of 12 across the zone, at right angles to those planes. As a check, the sums were repeated with lines of half as many, and with a Fourier series that is smoother from one line to the next, each time with other random shifts. That changes the given tables of Seebeck coefficients and conductivities by 5% or less, with a coefficient's size taken as at least 86 μV/K and at most 500.", "A null Seebeck coefficient at one doping is where the Fermi level would lie over 0.5 eV beyond the gap, which wasn't calculated.", "The remaining notes are on the crystal's structure and ground state.", "Learned potentials relaxed some other structures of this formula and put them higher, and DFT didn't calculate them, so one may still be lower."]}, "run_times": {"this_property": ["r²SCAN+SOC single point with band energies (30 atoms, 32 k-points, bands at 14 k-points): 2.0 min on 4 vCPUs (Intel Xeon 6975P-C).", "r²SCAN+SOC single point with band energies, 2 runs (30 atoms, 32 k-points): 91 s (bands at 84 k-points) and 1.9 min (bands at 78 k-points) on 16 vCPUs (Intel Xeon).", "r²SCAN+SOC single point with band energies (30 atoms, 32 k-points, bands at 6 k-points): 3 s on one H100 GPU.", "BoltzTraP2, band interpolation and Boltzmann transport, 3 runs (30 atoms, 44 bands): from 40 s (140 irreducible k-points) to 47 s (86 irreducible k-points) on 4 vCPUs (AMD EPYC), summing to 2.1 min.", "Together these used 71 vCPU-minutes and 3 s of an H100."]}}